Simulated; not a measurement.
{"formula": "ZnS", "space_group": "P6_3mc", "property": "vacancy", "of": {"defect": "S vacancy", "site": ["S", "2a", 0, 0, 0.1251], "charge": 0}, "method": {"name": "r²SCAN supercell, relaxed in a fixed cell", "program": "dft", "known_error": "In 25 pure metals the vacancy's energy was 0.3 eV from the measured one on average and up to 1.1 eV off, and five vacancies other than O's in compounds with a gap were 0.2 to 1.1 eV too low; no alloy or metallic compound was checked, and of magnetic compounds only two oxides, whose O vacancies were 0.3 and 0.9 eV too high."}, "notes": ["It is in a supercell of 84 atoms that repeats every 10.1 Å.", "In the compound the chemical potential of S is at most its element's, and wherever it is lower, the vacancy costs less by as much.", "Only the neutral defect was calculated, though in a crystal with a gap a charged one may cost less.", "An element's sites are numbered in the order in which the structure lists them.", "The remaining notes are on the crystal's structure and ground state.", "The gap in r²SCAN is typically 20 to 30% too narrow, by our tests."], "values": {"formation_energy_with_its_atom_put_in_its_element_eV": 4.03, "the_same_with_no_atom_moved_eV": 4.6, "element_as": "orthorhombic S₈ (space group Fddd)", "change_of_net_moment_muB": 0.0}, "structure": {"cell": {"a": 3.81, "c": 18.689}, "sites": [["Zn", "2a", 0, 0, 0], ["Zn", "2b", "1/3", "2/3", 0.1668], ["Zn", "2b", "1/3", "2/3", 0.8332], ["S", "2a", 0, 0, 0.1251], ["S", "2b", "1/3", "2/3", 0.2916], ["S", "2b", "1/3", "2/3", 0.9581]], "relaxed_in": "r²SCAN", "starting_structure": "a calculated one from the Materials Project"}, "ground_state": {"method": "r²SCAN", "program": "dft", "energy_above_hull_meV_per_atom": 0, "magnetic_order": "none"}, "notes_on_the_results": {"notes": ["Of the sites that DFT relaxed, the cheapest is S1.", "Relaxing moves the nearest atoms: 4 Zn by between 0.51 Å inwards and 0.43 Å outwards. The distances that shorten by 0.4 Å or more, to under 3.6 Å, are 3 Zn–Zn from 3.81 to 2.90 Å.", "The crystal's gap in r²SCAN is 2.73 eV, and the vacancy leaves no level deep in it, and no free electrons or holes. Its filled levels lie in the valence band or near it, so any electrons that it frees lie that low, which doesn't rule out a deep donor.", "A learned potential (PET-OMat) gave DFT its first guesses. It also pushed the atoms around this vacancy to look for other minima, and found two low ones. None of those led DFT to a clearly lower form. From the undistorted crystal, DFT reached the same energy. Also relaxed: S2 from its first guess, 0.01 eV higher (its largest move is Zn's 0.52 Å and its shortest new contact is Zn–Zn at 2.90 Å); S3 from its first guess, 0.02 eV higher (its largest move is Zn's 0.53 Å and its shortest new contact is Zn–Zn at 2.91 Å); S3 from the undistorted crystal, 0.09 eV higher (its largest move is Zn's 0.50 Å and its shortest new contact is Zn–Zn at 3.17 Å); S2 from the undistorted crystal, 0.09 eV higher."]}, "run_times": {"this_property": ["The learned potential PET-OMat, relaxations of a supercell with a vacancy (83 atoms, 3 defect positions): 79 s on 16 vCPUs (Intel Xeon).", "r²SCAN relaxation in a fixed cell, 11 runs (4 k-points): from 28 s (83 atoms, 5 steps) to 80 s (83 atoms, 14 steps) on 16 vCPUs (AMD EPYC), summing to 7.9 min.", "r²SCAN single point, 28 runs (83 atoms): from 17 s (4 k-points) to 52 s (12 k-points) on 16 vCPUs (AMD EPYC), summing to 17 min.", "r²SCAN single point, 2 runs (12 atoms): 10 s (28 k-points) and 20 s (84 k-points) on 4 vCPUs (AMD EPYC).", "Together these used 6.9 vCPU-hours.", "Its runs, timed or not, include those on the perfect crystal, but not any shared ones behind its element's energy."]}}